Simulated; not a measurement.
{"title": "Selective deposition: RuO₄ [ruthenium tetroxide] on a layer of the inhibitor SiMe₂(NMe₂)₂ [bis(dimethylamino)dimethylsilane] on bare Ru(0001)", "layer": {"each_molecule_binds_by": "SiMe₂(NMe₂)₂ → SiC₆H₁₇N₂* + ½ H₂", "molecules_in_the_full_cell": 3, "molecules_per_nm2": 1.9, "note": "The layer is taken as given here, whether or not it would form and last at a process's temperature."}, "notation": "A star marks what is bound to the surface, and an inhibitor's group is written as its formula in square brackets.", "series": [{"series": "Selective deposition: RuO₄ [ruthenium tetroxide] on a layer of SiMe₂(NMe₂)₂ [bis(dimethylamino)dimethylsilane] on each surface", "what_changes": "the surface"}, {"series": "Selective deposition: each precursor on a layer of SiMe₂(NMe₂)₂ [bis(dimethylamino)dimethylsilane] on bare Ru(0001)", "what_changes": "the precursor"}, {"series": "Selective deposition: RuO₄ [ruthenium tetroxide] on a layer of each inhibitor on bare Ru(0001)", "what_changes": "the inhibitor"}], "method": {"slab": "The slab was cut from the bulk crystal, with 4 atomic layers. The lowest 2 are held at the bulk's places. Its pattern was then repeated in a wider cell. Learned potentials proposed the layer's packing. For this record DFT relaxed all but the 50 held atoms of the slab's 178 (Ru₁₀₀Si₃C₁₈H₅₁N₆), in a periodic cell of 13.49 by 13.49 Å at 120° (1.57 nm²) that is 27.5 Å high. Those atoms and that height are the full layer's.", "dft": "Plane-wave PAW DFT, with a cutoff of 540 eV (around which the plane waves fade out), a 2×2 mesh of k-points shifted from Γ by 0.5 and 0.5 of a step, Gaussian smearing of 0.2 eV and a dipole correction. Each gas is one molecule in a box, at the same cutoff. Structures were converged on r²SCAN+rVV10's own forces, to 0.05 eV/Å, or at worst 0.1, unless a doubt says otherwise, by our optimiser, in which a learned potential only chooses the next point. Each energy is then a single point with a search for lower electronic states, magnetic ones included. The values in optB88-vdW and rev-vdW-DF2 are such single points on r²SCAN+rVV10's structures, and not those methods' own minima or saddles.", "search": "The structures were proposed by the potential PET-MAD (PET-MAD-S 1.6, learned from r²SCAN without spin), with D3(BJ) added. For binding, the whole precursor was dropped on the layer from up to 32 starts, and the lowest were briefly annealed with the layer. A reaction's own start counts as bound too, unless the potential's way in to it has a hump that would hinder it. A lower start behind such a hump is noted, or listed as a reaction if it binds by over 1.8 eV. Each search's energies count from the lowest, in DFT, of a few forms of the layer alone, among them any lower one that it had itself made. These reactions were searched, unless a note says otherwise: the sort that is fastest on the clean face and up to two others, at the roomiest places that the layer leaves, and the likeliest of a few sorts of attack on the inhibitor. For each, the precursor was lowered into the layer from up to 32 starts, held with its bonds half made, and annealed. The lowest structures were climbed to saddles, or scanned along those bonds. Where the top was low, the precursor was also drawn back out by stages, to look for a higher point on its way in. DFT then converged the best path's top and its products, but didn't follow the path between them. A saddle has a negative curvature in DFT along the reacting bonds, and may have soft unstable motions besides. Where none was reached, the top is a structure that springs held, without the springs' energy, which can lie above or below the true saddle. Where the way in has a top too, the values are for the one whose free energy at 500 K is estimated to be higher, and each rate takes whichever is higher by its own method and temperature. A second learned potential also annealed some of the best structures, and its structure is used where DFT found that clearly lower. A lower pose or path, or another reaction altogether, may exist.", "states": "All of these are r²SCAN+rVV10's, unless a key names another method. An atom's number is its place in the cell, and a bonded neighbour is any atom within about 1.3 times the sum of the covalent radii, which at a saddle can be a mere contact. Energies count from the surface before the step, with any arriving gas far away. Atoms' moments are Hirshfeld's. The dipole is the whole cell's, and is positive where its positive end is on top. The room above a site is the mean distance to the inhibitors' nearest heavy atom from points 1.5, 3 and 4.5 Å above it, each counted up to 6 Å. Positions are those of the precursor and the atoms that hold it, with the vacuum along +z.", "rates": "Rates are by transition-state theory, from each named method's energies on r²SCAN+rVV10's structures, with a value for each temperature. The spread is the range of the methods' logarithms. rev-vdW-DF2 and optB88-vdW are close kin, so their agreement shows little. Gases are ideal, with their translation, rigid rotation, symmetry number and spin. Vibrations from the clean face are r²SCAN+rVV10's harmonic ones for the same sort of state without the inhibitor, so they leave out any entropy that crowding takes. Estimated vibrations come from a rule of ours, which turns a gas's rigid motions into soft vibrations and is fitted to calculated ones, so their prefactors are only typical ones. On 919 calculated states, most of them outside that fit, it misses the free energy's thermal part by 12% on average (about 13-fold in a rate at 280 °C), and by far more with bulky ligands, so it's shifted to match a like calculated state where there is one. Every site is taken to cover 0.2 nm², to match the calculated one, to ignore its neighbours and to trap each molecule that strikes it while it's empty. Desorption follows from that by detailed balance. “At once” marks a constant over kT/h, about 10¹³ s⁻¹, where this theory fails and no spread is given. A reaction's rate is how fast an unreacted site is converted for good, if that were its only reaction. A product can fall back until its by-product leaves, or until a further step uses it up, which is assumed to take a second. Only the time that a site spends unreacted is counted, so a rate can exceed that step's. A reaction with no barrier, whose product lies below the bound molecule, is taken straight from the gas, with no wait as that molecule, so its rate is an upper limit. The rate includes the wait for a molecule, so it can't exceed the collisions, and methods that all reach that limit may still differ on the barrier. Tunnelling, other conformers and a weakly bound molecule's free gliding are left out, so the spread isn't the whole error. These are single steps on an ideal face, and not rates of growth."}, "known_errors": ["This method's transition states missed our check against measurements: r²SCAN+rVV10 put 18 of 19, mostly of small molecules on silicon and metals, lower against the gas than experiments do, and was off by 0.38 eV on average (76% of their mean size, or 3.7 decades in a rate at 250 °C), and rev-vdW-DF2 by 0.30 eV (59%). A second check judged r²SCAN+rVV10's mean errors by pass marks that we fixed beforehand. Its measurements are mostly of small molecules, and its desorptions mostly of weakly bound ones, near 200 K. The 55 free-energy barriers to desorption from metals were 22% off, mostly too high, which passes, but is no better than guessing one value for all (rev-vdW-DF2 was 30% off, mostly too low, and misses). Without Au and Ag r²SCAN+rVV10's error is 32%, which would miss. The 31 on bare oxides and graphite were 18% off, which passes (rev-vdW-DF2 was 29% off, and misses). The 20 prefactors of desorption were 1.5 decades off, mostly too high, which only just passes, but is no better than guessing one value for all. The 16 free-energy barriers to a first reaction on metals were 26% off, mostly too low, which misses (rev-vdW-DF2 was 26% off, mostly too low, and misses). The 14 free-energy barriers to a layer's decomposition on metals were 51% off, mostly too high, which misses, and is no better than guessing one value for all (rev-vdW-DF2 was 50% off, and misses). The worst was four times too high, in a perfect layer that left its fragments no free site, and 3 more layers gave no value. The 10 chances that a precursor reacts at a collision were 4.2 decades off, too high in 8, which misses, and is no better than guessing one value for all (rev-vdW-DF2 was 4.0 decades off, too high in 8, and misses). About half of those references are our estimates from the dose that saturates a face, whereas the calculation is for its best site. The 12 chances that H₂ or CH₄ reacts at a collision with a metal were 1.6 decades off, too high in 12, which passes (rev-vdW-DF2 was 1.0 decades off, too high in 10, and passes). The 43 full layers' densities were 27% off, which misses. On metals the outcome was right for 42 of 43 molecules that react on heating, and 18 of 27 that leave whole, which misses. Another 5 of its slowest cases hadn't ended. No rate was checked for a precursor of Mo, Ru or Hf, on a native oxide, or for any precursor on a layer.", "The layer is one packing in a small periodic cell, on an ideal slab, and a missing molecule repeats in every cell. A real layer has a range of gaps, and boundaries and dirt, and can spread aside to make room. A co-reactant can also change it, as by hydrolysing a silane's remaining ligands. So these numbers don't say whether a real film grows. No barrier in a layer has been checked against a measurement.", "Forty cases on layers were searched again, from another seed and with twice the effort. In r²SCAN+rVV10, 76 bound states moved by 0.06 eV on average (5% of the binding), and three were lower by 0.2 to 0.9 eV. 126 reactions' tops moved by 0.15 eV (13% of their mean distance from the gas's level): 12 were lower by 0.2 to 1.3 eV, and 14 higher by 0.2 to 1.0. So the fastest rate at 250 °C moved over a hundredfold on 17 of 75 faces. Both searches share their potentials and their rules for sites, and can miss the same path.", "Outside the rates, energies are electronic ones, extrapolated to no smearing, with no zero-point, thermal or entropy terms and no spin–orbit coupling. They hold for this slab and coverage, and the slab's size wasn't varied for this case.", "These are calculated steps on ideal slabs, and no forecast of whether or where a film grows, even where the methods agree. A rule that we built on such steps called 22 of 50 published cases of selective deposition rightly (44%), where always saying “no selectivity” gets 25."], "on_the_full_layer": {"the_layer_alone": {"room_above_the_roomiest_site_Å": 2.3, "work_function_eV": 2.97, "dipole_e_Å": 1.9}, "binding": {"doubts": ["Some of these results are doubtful; see the notes after them."], "value": {"quantity": "adsorption energy of the whole precursor, which is negative where it binds", "eV": {"r²SCAN+rVV10": -1.58, "optB88-vdW": -1.48, "rev-vdW-DF2": -1.3}, "agreement": "The slab's 3 methods with dispersion agree on the sign, and span 0.28 eV, or 18% of r²SCAN+rVV10's value."}, "held_by": "the charge that it has traded with the surface, with no bond or hydrogen bond, going by distances", "shortest_distances_Å": {"its O to an inhibitor's H": 2.16}, "height_of_its_Ru_above_the_undisturbed_layer's_highest_heavy_atom_Å": 0.1, "bader_charge_of_the_bound_molecule_e": -0.82, "notes_on_the_results": {"doubts": ["The bound precursor is partly or wholly an ion, with no bond to the face or the layer. Such ions repel, so this binding holds only for about one to a cell, and doesn't show that they would fill the sites. No hybrid checked that transfer of charge, which semilocal functionals tend to overstate."]}}, "reactions": [{"sort": "scission of its Ru–O bond", "equation": "RuO₄ → RuO₃* + O*, where the product has changes beyond this equation (1 more O parted from the Ru)"}, {"sort": "the reaction of a pose as DFT relaxed it", "equation": "RuO₄ → its products* (Ru–O parted)", "outcome": "A pose that the learned potential had reached from the gas, with springs keeping the precursor whole, reacted as DFT relaxed it. No barrier before that pose was searched for.", "doubts": ["Some of these results are doubtful; see the notes after them."], "values": [{"quantity": "reaction energy with all the products on the surface, from the layer and the gas apart", "eV": {"r²SCAN+rVV10": -5.63, "optB88-vdW": -4.82, "rev-vdW-DF2": -4.75}, "agreement": "The slab's 3 methods with dispersion agree on the sign, and span 0.88 eV, or 16% of r²SCAN+rVV10's value."}], "notes": ["In rev-vdW-DF2 the atoms' moments differ much from r²SCAN+rVV10's in the products on the surface."], "states": [{"state": "the products on the surface", "energy_eV": -5.63, "height_of_its_Ru_above_the_undisturbed_layer's_highest_heavy_atom_Å": -3.2, "bonded_neighbours_Å": {"Ru179": "O181 1.71, O180 1.94, O183 1.94, Ru91 2.40, Ru87 3.00, Ru92 3.04"}, "bader_charges_e": {"Ru179": 1.33}, "moments_muB": {"cell": 0.59, "Ru179": 0.61}, "work_function_eV": 3.39, "dipole_e_Å": 1.52}], "notes_on_the_results": {"doubts": ["The search moved inhibitors by up to 2.4 Å across the face, and the energies include that. No barrier to those moves was calculated, so the layer may block more than this shows."]}}], "not_searched": ["No further reaction was searched, since in the learned potential the precursor reacts freely with the face itself."], "rates": {"celsius": [150, 250, 350], "gas_pressure_Pa": 10, "log10_collisions_with_a_site_per_second": [4.3, 4.3, 4.2], "the_whole_molecule": {"vibrations": "estimated", "entropy_of_adsorption_J_per_mol_K_at_250_C_and_1_bar": -141, "desorption": {"log10_prefactor_per_second_at_250_C": 15.4, "arrhenius_activation_energy_eV_at_250_C": {"r²SCAN+rVV10": 1.46, "rev-vdW-DF2": 1.19, "optB88-vdW": 1.37}, "log10_rate_constant_per_second": {"r²SCAN+rVV10": [-2.1, 1.3, 3.5], "rev-vdW-DF2": [1.2, 4.0, 5.8], "optB88-vdW": [-0.9, 2.2, 4.3], "spread": [3.3, 2.7, 2.3]}}, "log10_share_of_sites_taken_if_it_did_not_react": {"r²SCAN+rVV10": [0.0, 0.0, -0.1], "rev-vdW-DF2": [0.0, -0.2, -1.6], "optB88-vdW": [0.0, 0.0, -0.4], "spread": [0.0, 0.2, 1.5]}}, "reactions": [{"equation": "RuO₄ → RuO₃* + O*, where the product has changes beyond this equation (1 more O parted from the Ru)"}, {"equation": "RuO₄ → its products* (Ru–O parted)", "note": "No barrier was found on the path to its product, so its rate is an upper limit.", "vibrations": "estimated", "log10_rate_per_site_per_second_if_it_were_the_only_reaction": {"r²SCAN+rVV10": [4.3, 4.3, 4.2], "rev-vdW-DF2": [4.3, 4.3, 4.2], "optB88-vdW": [4.3, 4.3, 4.2], "spread": [0.0, 0.0, 0.0]}}]}}, "on_the_layer_with_one_molecule_missing": {"the_layer_alone": {"room_above_the_roomiest_site_Å": 4.1, "work_function_eV": 3.05, "dipole_e_Å": 1.83}, "binding": {"value": {"quantity": "adsorption energy of the whole precursor, which is negative where it binds", "eV": {"r²SCAN+rVV10": -4.93, "optB88-vdW": -4.46, "rev-vdW-DF2": -4.32}, "agreement": "The slab's 3 methods with dispersion agree on the sign, and span 0.61 eV, or 12% of r²SCAN+rVV10's value."}, "held_by": "bonding of its O to the face's Ru", "shortest_distances_Å": {"its O to the face's Ru": 1.95}, "height_of_its_Ru_above_the_undisturbed_layer's_highest_heavy_atom_Å": -2.0, "bader_charge_of_the_bound_molecule_e": -1.58}, "reactions": [{"sort": "scission of its Ru–O bond", "equation": "RuO₄ → RuO₃* + O*", "outcome": "DFT converged a saddle. On the way in between the inhibitors, the potential found no hump that lay above both its own top of the reaction and a level 1.1 eV under the gas. That top lies below the bound precursor, so no barrier from there was found.", "doubts": ["Some of these results are doubtful; see the notes after them."], "values": [{"quantity": "energy of the saddle, from the layer and the gas apart", "eV": {"r²SCAN+rVV10": -5.75, "optB88-vdW": -5.07, "rev-vdW-DF2": -4.99}, "agreement": "The slab's 3 methods with dispersion agree on the sign, and span 0.76 eV, or 13% of r²SCAN+rVV10's value."}, {"quantity": "that top less the same reaction's on the clean face, each from its own reactants apart, in its own cell and at its own best site, which needn't be the same one", "eV": {"r²SCAN+rVV10": -0.48, "optB88-vdW": -0.51, "rev-vdW-DF2": -0.45}, "agreement": "The slab's 3 methods with dispersion agree on the sign, and span 0.06 eV, or 12% of r²SCAN+rVV10's value."}, {"quantity": "reaction energy with all the products on the surface, from the layer and the gas apart", "eV": {"r²SCAN+rVV10": -5.88, "optB88-vdW": -5.16, "rev-vdW-DF2": -5.08}, "agreement": "The slab's 3 methods with dispersion agree on the sign, and span 0.80 eV, or 14% of r²SCAN+rVV10's value."}], "notes": ["In optB88-vdW the atoms' moments differ much from r²SCAN+rVV10's in the products on the surface.", "In rev-vdW-DF2 the atoms' moments differ much from r²SCAN+rVV10's in the products on the surface."], "states": [{"state": "the reaction's top", "energy_eV": -5.75, "lengths_Å": {"Ru153–O157": 2.3, "O157–Ru100": 2.05}, "height_of_its_Ru_above_the_undisturbed_layer's_highest_heavy_atom_Å": -2.6, "bonded_neighbours_Å": {"Ru100": "O154 2.04, O157 2.05, 10 Ru at 2.57 to 2.91", "Ru153": "O155 1.70, O156 2.01, O154 2.03, O157 2.30, Ru95 2.37, Ru99 2.89, Ru100 2.90", "O157": "Ru99 2.05, Ru100 2.05, Ru79 2.11, Ru153 2.30"}, "bader_charges_e": {"Ru100": 0.41, "Ru153": 1.33, "O157": -0.98}, "moments_muB": {"cell": 0.38, "Ru100": 0.0, "Ru153": 0.39, "O157": 0.0}, "work_function_eV": 3.41, "dipole_e_Å": 1.51}, {"state": "the products on the surface", "energy_eV": -5.88, "lengths_Å": {"Ru153–O157": 2.92, "O157–Ru100": 2.04}, "height_of_its_Ru_above_the_undisturbed_layer's_highest_heavy_atom_Å": -2.6, "bonded_neighbours_Å": {"Ru100": "O157 2.04, O154 2.06, 10 Ru at 2.56 to 3.14", "Ru153": "O155 1.71, O156 1.94, O154 1.95, Ru95 2.34, Ru99 3.11, Ru100 3.14", "O157": "Ru79 1.95, Ru100 2.04, Ru99 2.04"}, "bader_charges_e": {"Ru100": 0.43, "Ru153": 1.31, "O157": -0.94}, "moments_muB": {"cell": 0.5, "Ru100": -0.02, "Ru153": 0.49, "O157": 0.01}, "work_function_eV": 3.39, "dipole_e_Å": 1.52}], "notes_on_the_results": {"doubts": ["Its saddle wasn't followed down to the reactants and the products."]}}, {"sort": "the reaction of a pose as DFT relaxed it", "equation": "RuO₄ → its products* (Ru–O parted)", "outcome": "A pose that the learned potential had reached from the gas, with springs keeping the precursor whole, reacted as DFT relaxed it. No barrier before that pose was searched for.", "values": [{"quantity": "reaction energy with all the products on the surface, from the layer and the gas apart", "eV": {"r²SCAN+rVV10": -6.09, "optB88-vdW": -5.48, "rev-vdW-DF2": -5.41}, "agreement": "The slab's 3 methods with dispersion agree on the sign, and span 0.68 eV, or 11% of r²SCAN+rVV10's value."}], "states": [{"state": "the products on the surface", "energy_eV": -6.09, "height_of_its_Ru_above_the_undisturbed_layer's_highest_heavy_atom_Å": -2.6, "bonded_neighbours_Å": {"Ru153": "O157 1.69, O155 1.87, O156 1.99, Ru99 2.49, Ru100 2.66, Ru95 2.81"}, "bader_charges_e": {"Ru153": 1.29}, "work_function_eV": 3.43, "dipole_e_Å": 1.49}], "positions_Å": {"the products on the surface": "Ru91 -5.41 7.84 12.29; Ru94 0.01 7.80 12.37; Ru95 -2.72 7.70 12.36; Ru96 -6.67 10.07 12.30; Ru99 -1.27 10.17 12.38; Ru100 -4.06 10.12 12.48; Ru153 -2.43 9.52 14.49; O154 -5.43 9.31 13.73; O155 -2.79 7.69 14.30; O156 -0.56 9.13 13.94; O157 -2.93 10.55 15.73"}}], "not_searched": ["No further reaction was searched, since in the learned potential the precursor reacts freely with the face itself."], "note_on_the_rates": "The bound precursor hardly leaves at these temperatures, so its metal is taken up however slowly it then reacts.", "rates": {"celsius": [150, 250, 350], "gas_pressure_Pa": 10, "log10_collisions_with_a_site_per_second": [4.3, 4.3, 4.2], "the_whole_molecule": {"vibrations": "estimated", "entropy_of_adsorption_J_per_mol_K_at_250_C_and_1_bar": -185, "desorption": {"log10_prefactor_per_second_at_250_C": 17.7, "arrhenius_activation_energy_eV_at_250_C": {"r²SCAN+rVV10": 4.91, "rev-vdW-DF2": 4.3, "optB88-vdW": 4.44}, "log10_rate_constant_per_second": {"r²SCAN+rVV10": [-40.8, -29.6, -22.0], "rev-vdW-DF2": [-33.6, -23.7, -17.1], "optB88-vdW": [-35.2, -25.1, -18.2], "spread": [7.2, 5.9, 4.9]}}, "log10_share_of_sites_taken_if_it_did_not_react": {"r²SCAN+rVV10": [0.0, 0.0, 0.0], "rev-vdW-DF2": [0.0, 0.0, 0.0], "optB88-vdW": [0.0, 0.0, 0.0], "spread": [0.0, 0.0, 0.0]}}, "reactions": [{"equation": "RuO₄ → RuO₃* + O*", "vibrations": "from the clean face and estimated", "over_its_transition_state_from_the_bound_molecule": {"log10_rate_constant_per_second": {"r²SCAN+rVV10": ["at once", "at once", "at once"], "rev-vdW-DF2": ["at once", "at once", "at once"], "optB88-vdW": ["at once", "at once", "at once"]}}, "log10_rate_per_site_per_second_if_it_were_the_only_reaction": {"r²SCAN+rVV10": [4.3, 4.3, 4.2], "rev-vdW-DF2": [4.3, 4.3, 4.2], "optB88-vdW": [4.3, 4.3, 4.2], "spread": [0.0, 0.0, 0.0]}}, {"equation": "RuO₄ → its products* (Ru–O parted)", "note": "No barrier was found on the path to its product, so its rate is an upper limit.", "vibrations": "estimated", "log10_chance_that_a_colliding_molecule_reacts_before_it_leaves": {"r²SCAN+rVV10": [0.0, 0.0, 0.0], "rev-vdW-DF2": [0.0, 0.0, 0.0], "optB88-vdW": [0.0, 0.0, 0.0], "spread": [0.0, 0.0, 0.0]}, "log10_rate_per_site_per_second_if_it_were_the_only_reaction": {"r²SCAN+rVV10": [4.3, 4.3, 4.2], "rev-vdW-DF2": [4.3, 4.3, 4.2], "optB88-vdW": [4.3, 4.3, 4.2], "spread": [0.0, 0.0, 0.0]}}]}}, "run_times": ["annealing of the layer with the learned potential PET-MAD and D3(BJ), 2 runs (152 to 178 atoms): 376 to 826 s each on 16 vCPUs (AMD EPYC).", "search for the precursor's poses on the layer with the learned potential PET-MAD and D3(BJ), 2 runs (157 to 183 atoms): 696 to 1,440 s each on 16 vCPUs (AMD EPYC).", "search for the precursor's reaction in the layer with the learned potential PET-MAD and D3(BJ), 2 runs (157 to 183 atoms): 2,622 to 5,161 s each on 16 vCPUs (AMD EPYC).", "r²SCAN+rVV10 relaxation of a molecule in the DFT code, with the learned potential PET-MAD choosing the steps (5 atoms): 27 s on 8 vCPUs (AMD EPYC).", "r²SCAN+rVV10 single point of a molecule in the DFT code, with a search for lower electronic states (5 atoms): 35 s on 8 vCPUs (AMD EPYC).", "r²SCAN+rVV10 relaxation, with the learned potential PET-MAD choosing the steps, 12 runs (152 to 183 atoms): 114 to 1,677 s each on 16 vCPUs (AMD EPYC, Intel Xeon).", "anneals by molecular dynamics, and relaxations with a learned potential, and not DFT, 4 runs (157 to 183 atoms): 57 to 203 s each on one shared H100.", "r²SCAN+rVV10 single point, with a search for lower electronic states, 10 runs (152 to 183 atoms): 2,257 to 5,067 s each on 16 vCPUs (AMD EPYC).", "r²SCAN+rVV10 relaxation, with the learned potential PET-MAD choosing the steps, 2 runs (183 atoms): 945 to 1,716 s each on 32 vCPUs (AMD EPYC, Intel Xeon).", "r²SCAN+rVV10 single point, with a search for lower electronic states, 2 runs (183 atoms): 1,053 to 1,057 s each on 32 vCPUs (AMD EPYC).", "r²SCAN+rVV10 search for a saddle in the DFT code, with the learned potential PET-MAD choosing the steps, 4 runs (157 to 183 atoms): 963 to 6,202 s each on 16 vCPUs (AMD EPYC, Intel Xeon).", "rev-vdW-DF2 single point, with a search for lower electronic states, 6 runs (152 to 183 atoms): 1,012 to 2,236 s each on 16 vCPUs (AMD EPYC, Intel Xeon).", "optB88-vdW single point, with a search for lower electronic states, 6 runs (152 to 183 atoms): 970 to 1,938 s each on 16 vCPUs (AMD EPYC, Intel Xeon).", "rev-vdW-DF2 single point of a molecule in the DFT code, with a search for lower electronic states (5 atoms): 14 s on 8 vCPUs (AMD EPYC).", "optB88-vdW single point of a molecule in the DFT code, with a search for lower electronic states (5 atoms): 13 s on 8 vCPUs (AMD EPYC).", "rev-vdW-DF2 single point, with a search for lower electronic states, 4 runs (157 to 183 atoms): 507 to 922 s each on 32 vCPUs (Intel Xeon).", "optB88-vdW single point, with a search for lower electronic states, 4 runs (157 to 183 atoms): 335 to 1,137 s each on 32 vCPUs (AMD EPYC)."]}